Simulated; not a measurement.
{"formula": "CH6Cl3PZn", "space_group": "P1", "property": "Bader charges", "method": {"name": "r²SCAN+rVV10, with Bader's analysis of the density", "program": "our DFT code", "known_error": "In our tests on over 100 crystals, our DFT code's and VASP's mean charges of an element differed by 0.01 e in the median, and by about 0.3 e at most, in perchlorates, where our DFT code's match a calculation with all the electrons."}, "notes": ["Sites are numbered by element in the order of the structure's list, and are given only where an element's atoms differ by 0.05 e or more.", "A Bader charge is not an oxidation state: in a salt it's usually smaller, and in an alloy it also counts how the atoms share the space.", "Our own script averages the atoms' charges, and gives any maximum of the density on a bond between two like atoms of a non-metal or metalloid to those atoms.", "The remaining notes are on the crystal's structure and ground state.", "The gap in r²SCAN+rVV10 is typically 20 to 30% too narrow, by our tests."], "caution": "The crystal's structure or ground state is in some doubt; see the notes after the results.", "structure": {"cell": {"a": 6.749, "b": 7.333, "c": 14.324, "alpha": 91.42, "beta": 95.94, "gamma": 94.81}, "sites": [["Zn", "1a", 0, 0, 0], ["Zn", "1a", -0.1526, 0.4617, 0.5591], ["Zn", "1a", 0.3457, 0.5853, 0.5062], ["Zn", "1a", 0.4686, 0.7829, 0.0536], ["C", "1a", 0.144, 0.371, 0.2284], ["C", "1a", 0.3728, 1.2896, 0.7291], ["C", "1a", 0.9035, 0.4394, 0.824], ["C", "1a", 0.828, 0.9069, 0.3097], ["P", "1a", 0.3678, 0.2584, 0.2488], ["P", "1a", 0.3748, 1.0696, 0.7792], ["P", "1a", 0.8237, 0.4843, 0.9369], ["P", "1a", 0.8265, 0.9857, 0.4285], ["H", "1a", -0.0396, 0.8329, 0.3047], ["H", "1a", 0.0325, 0.2823, 0.1842], ["H", "1a", 0.0024, 0.0976, 0.4559], ["H", "1a", 0.1786, 0.4971, 0.1924], ["H", "1a", 0.0521, 0.5081, 0.8216], ["H", "1a", 0.3332, 0.0932, 0.2942], ["H", "1a", 0.2473, 0.2869, 0.6744], ["H", "1a", 0.1838, 0.0049, 0.8008], ["H", "1a", 0.5199, 0.3652, 0.3045], ["H", "1a", 0.4402, 0.9422, 0.7174], ["H", "1a", 0.4386, 0.214, 0.1634], ["H", "1a", 0.5115, 0.3202, 0.6976], ["H", "1a", 0.5075, 1.0748, 0.8609], ["H", "1a", 0.6532, 0.5812, 0.9266], ["H", "1a", 0.356, 0.3923, 0.7835], ["H", "1a", 0.766, 0.3219, 0.9798], ["H", "1a", 0.6625, 0.0858, 0.4387], ["H", "1a", 0.6947, 0.815, 0.2886], ["H", "1a", 0.8004, 0.4962, 0.7711], ["H", "1a", 0.9059, 0.2926, 0.8117], ["H", "1a", 0.8159, 0.8394, 0.4888], ["H", "1a", 0.9696, 0.5813, 0.9995], ["H", "1a", 0.8324, 1.0242, 0.2643], ["H", "1a", 1.0902, 0.4031, 0.2956], ["Cl", "1a", -0.1764, 0.4662, 0.4029], ["Cl", "1a", 0.2032, 0.2526, 0.9887], ["Cl", "1a", 0.1743, 0.8445, 0.1174], ["Cl", "1a", 0.3554, 0.7182, 0.9037], ["Cl", "1a", 0.6271, 0.6554, 0.6147], ["Cl", "1a", 0.3436, 0.7688, 0.3853], ["Cl", "1a", 0.3269, 0.2838, 0.4763], ["Cl", "1a", 0.6238, 0.5706, 0.1318], ["Cl", "1a", 0.7014, 0.043, 0.0713], ["Cl", "1a", 0.8714, 0.8919, 0.859], ["Cl", "1a", 1.1266, 0.6591, 0.6131], ["Cl", "1a", 0.841, 0.1907, 0.6253]], "relaxed_in": "r²SCAN+rVV10", "starting_structure": "a calculated one from the Alexandria database"}, "values": {"mean_charges_e": {"Zn": 1.16, "C": -0.78, "P": 2.7, "H": -0.18, "Cl": -0.66}, "charges_of_unlike_sites_e": {"H1": 0.12, "H2": 0.08, "H3": -0.47, "H4": 0.12, "H5": 0.12, "H6": -0.49, "H7": 0.13, "H8": -0.45, "H9": -0.45, "H10": -0.48, "H11": -0.49, "H12": 0.12, "H13": -0.49, "H14": -0.48, "H15": 0.09, "H16": -0.5, "H17": -0.49, "H18": 0.12, "H19": 0.1, "H20": 0.1, "H21": -0.48, "H22": -0.49, "H23": 0.07, "H24": 0.14}, "mean_basin_volumes_Å3": {"Zn": 12.1, "C": 13.4, "P": 8.2, "H": 7.4, "Cl": 31.8}}, "ground_state": {"method": "r²SCAN+rVV10", "program": "our DFT code", "energy_above_hull_meV_per_atom": 0, "magnetic_order": "none"}, "notes_on_the_results": {"notes": ["The remaining notes are on the crystal's structure and ground state.", "The crystal's relaxation moved far from the starting structure."]}, "run_times": {"this_property": ["Our DFT code, r²SCAN+rVV10 single point with Bader charges (48 atoms, 60 k-points): 61 s on 16 vCPUs (Intel Xeon)."]}}